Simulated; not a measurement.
{"formula": "MgFe2Mo2O8Cl2", "space_group": "C2/m", "property": "refractive index and optical absorption", "method": {"name": "r²SCAN+U by independent particles, moved to HSE06's gap, without excitons, local fields, phonons or spin–orbit coupling", "program": "dft", "known_error": "We have no test on magnets, and in our tests on 54 other crystals with direct gaps over 1.2 eV, it missed the refractive index measured below the gap by 3% on average."}, "notes": ["Those differ slightly, which adds to the error of any difference between the runs, and can by itself fail a check.", "In a magnet one shift for all transitions is crude, and those within an ion's own shell, which colour many such crystals, are missing.", "The onsets share the error of HSE06's gap. In our tests on 44 magnetic insulators of 3d metals, HSE06 missed the measured gap, mostly an edge of absorption, by 0.7 eV on average, and was usually too wide.", "The remaining notes are on the crystal's structure and ground state.", "In our tests on oxides, the gap in r²SCAN with a U missed measured ones by 0.5 eV on average, and was about as often too wide as too narrow.", "r²SCAN+U can choose the wrong magnetic order, or give one to a crystal that really has none."], "structure": {"cell": {"a": 9.912, "b": 9.901, "c": 5.118, "beta": 91.63}, "sites": [["Mg", "2a", 0, 0, 0], ["Fe", "4i", 0.2515, 0, 0.3153], ["Mo", "4h", 0, 0.2417, 0.5], ["O", "8j", 0.0809, 0.1356, 0.267], ["O", "8j", 0.1199, 0.343, 0.6609], ["Cl", "4i", 0.2302, 0, 0.8097]], "relaxed_in": "r²SCAN+U (U = 2.5 eV on Fe and 2.7 eV on Mo)", "starting_structure": "a calculated one from the Materials Project"}, "values": {"refractive_index_at_long_wavelengths": 1.95, "electronic_permittivity": 3.8, "refractive_index_at_589_nm": 2.02, "refractive_index_at_589_nm_by_polarisation": {"at 21° from c": 1.96, "along b": 2.03, "at 22° from a": 2.06}, "birefringence_at_long_wavelengths": 0.074, "birefringence_at_589_nm": 0.098, "abbe_number": 15, "onset_of_direct_absorption_at_1_per_μm_eV": 2.96, "onset_above_band_gap_eV": 0.2, "onset_of_direct_absorption_at_10_per_μm_eV": 4.35, "direct_absorption_at_589_nm_per_μm": 0, "efficiency_of_an_ideal_solar_cell_0.5_μm_thick_by_direct_absorption_percent": 4.4}, "ground_state": {"method": "r²SCAN+U", "program": "dft", "energy_above_hull_meV_per_atom": 17, "magnetic_order": "antiferromagnetic"}, "notes_on_the_results": {"notes": ["Every transition is moved up by 0.48 eV, which makes the least direct gap 2.78 eV, as in HSE06. That is also its band gap, to within 0.02 eV.", "The transition across r²SCAN+U's least direct gap is forbidden or nearly so: its Kane energy 2|p|²/m is under 0.01 eV. The first transition at that point whose mean Kane energy is 1 eV or more lies 2.85 eV higher.", "Some polarisation reaches 1 per μm at 2.92 eV, and at 3.03 eV all of them do, a spread of 0.11 eV. The first polarisation lies at 27° from a and the last along c, 67° apart.", "Up to 10 eV, the mean ε₂, smoothed by 0.1 eV, has peaks of 0.91 at 3.2 eV and 4.2 at 5.7 eV.", "Sunlight (AM1.5G) offers 3.4 mA/cm² above the band gap of 2.76 eV, of which a film 500 nm thick on a mirror, with no reflection at its front, absorbs 1.9. With only the radiative loss of a perfect absorber with that gap, a film's efficiency would be 4.4%."]}, "run_times": {"this_property": ["HSE06 single point with band energies (30 atoms, 16 k-points, bands at 3 k-points, spin-polarised): 70 s on 16 vCPUs (AMD EPYC).", "PBEsol+U single point, 2 runs (30 atoms, 4 k-points, spin-polarised): 9 to 19 s each on 4 vCPUs (AMD EPYC).", "PBEsol+U search for the lowest filling of the orbitals (30 atoms, 4 k-points, spin-polarised, light settings): 33 s on 4 vCPUs (AMD EPYC).", "HSE06 single point with band energies (30 atoms, 16 k-points, bands at 3 k-points, spin-polarised): 5.2 min on 32 vCPUs (AMD EPYC).", "r²SCAN+U single point with independent-particle optics (30 atoms, 80 k-points, 20-point k-mesh for the optics, 274 bands, k·p interpolation between the k-points, spin-polarised): 2.0 min on 16 vCPUs (Intel Xeon).", "r²SCAN+U single point with independent-particle optics (30 atoms, 80 k-points, 1 k-point for the optics, 85 empty bands, spin-polarised): 69 s on 16 vCPUs (AMD EPYC).", "Together these used 4.0 vCPU-hours."]}}